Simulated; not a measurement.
{"formula": "Mg6In12Sn", "space_group": "R-3m", "property": "orbital make-up of the electronic states", "method": {"name": "r²SCAN, with Löwdin's projections of the states", "program": "our DFT code", "known_error": "In our tests on 61 crystals, our DFT code and VASP agreed within 0.05 eV on a centre and 1 point on a share nine times in ten, but another choice of orbitals often changes a share by 10 to 60% of itself, and typically moves a centre by 0.1 eV, or by 0.3 for an early metal's d and 0.7 for a metal's p."}, "notes": ["Our DFT code projects the states on free atoms' orbitals, made orthogonal by Löwdin's method, and our own script averages over energy, so counts and shares are approximate.", "A shell's centre is the mean energy of the middle 80% of its filled states, over all its element's atoms, and its marks are the means around their 10% and 90% points. Its count includes its share of the bonds, so a formally empty shell has one too.", "Energies are from the Fermi level, and states are counted down to −17 eV. A shell may have gaps between its marks, so its centre is a mean and needn't be a level. Weight in a distant band can pull a mark far out, and the centre too.", "Densities of states are of both spins, and are converged to about 5%, except beside narrow peaks and in dips. Those at the Fermi level are averaged over about 0.1 eV, so beside a steep edge they take in its tail.", "The rest of the states lies in shells that aren't named, such as most elements' outer s, or in no orbital, as between the atoms. Most metals' empty p shells aren't projected on, so their neighbours' counts and shares take in part of that weight.", "These states are calculated without spin–orbit coupling, which would split In 5p and Sn 5p."], "structure": {"cell": {"a": 13.453, "c": 9.242}, "sites": [["Mg", "18h", 0.0893, 0.9107, 0.76], ["In", "18f", 0.2719, 0, 0], ["In", "18h", 0.1197, 0.8803, 0.4382], ["Sn", "3a", 0, 0, 0]], "relaxed_in": "r²SCAN", "starting_structure": "a calculated one from the Alexandria database"}, "values": {"filled_shells": {"In 5s": {"electrons_per_atom": 1.4, "centre_eV": -4.97, "lower_mark_eV": -8.5, "upper_mark_eV": -1.2}, "In 5p": {"electrons_per_atom": 2.1, "centre_eV": -3.21, "lower_mark_eV": -7.4, "upper_mark_eV": -0.6}, "Sn 5s": {"electrons_per_atom": 1.7, "centre_eV": -7.21, "lower_mark_eV": -8.8, "upper_mark_eV": -2.5}, "Sn 5p": {"electrons_per_atom": 3.3, "centre_eV": -2.62, "lower_mark_eV": -5.2, "upper_mark_eV": -0.7}}, "states_at_the_fermi_level_per_eV_per_atom": 0.45, "mean_states_per_eV_per_atom_in_ranges_from_the_fermi_level": {"−1.5 to 0 eV": 0.4, "−0.3 to 0 eV": 0.4, "0 to 0.3 eV": 0.47, "0 to 1.5 eV": 0.44}, "shares_at_the_fermi_level_percent": {"In 5p": 59, "In 5s": 19, "Sn 5p": 5, "Sn 5s": 1, "the rest": 16}, "states_at_the_fermi_level_per_eV_per_atom_of_its_element": {"In 5s": 0.13, "In 5p": 0.42, "Sn 5s": 0.091, "Sn 5p": 0.43}}, "ground_state": {"method": "r²SCAN", "program": "our DFT code", "energy_above_hull_meV_per_atom": 96, "magnetic_order": "none"}, "notes_on_the_results": {"notes": ["Within 1.5 eV of the Fermi level the density of states, per eV and atom and averaged over about 0.1 eV, is highest (0.47) at +0.25 eV. Within 1.5 eV of the Fermi level it is lowest (0.34) at −0.30 eV."]}, "run_times": {"this_property": ["Our DFT code, r²SCAN single point with density of states (19 atoms, 5×5×5 k-mesh, 9×9×9 k-mesh for the density of states): 68 s on 16 vCPUs (Intel Xeon)."]}}